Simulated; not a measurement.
{"series": "on hydroxylated α-Al₂O₃(0001), with 15.3 bridging OH per nm²: TiL₄ binds at O–H and loses L as HL", "what_changes": "the ligand L", "about": "These values are gathered from the members' own records, and the series may have further members that aren't given here. A pair of members is compared in the methods that have both. The methods disagree on it if two put it in opposite orders, each by more than any stated margin, and it's otherwise too close to tell if one is within that margin. Signs are counted likewise. A percentage is null where the mean size is within the margin. Agreement between methods doesn't show that they're right.", "quantities": [{"quantity": "the barrier from the lowest earlier minimum on the surface to the saddle, in eV", "methods_and_checks": ["Plane-wave PAW DFT on slabs in VASP 6.6.1, with no zero-point terms. A learned potential proposed the structures, r²SCAN+rVV10 converged them, and any other method is a single point on those. This sort of step missed our check against measurements. Against 4 measured apparent activation energies, of silanes with silica's OH and of water with Al–CH₃, with zero-point terms added, r²SCAN+rVV10 was off by 0.27 eV on average (31% of their mean size), and too low in 2. On the same structures the error was 0.26 eV (30%) in HSE06-D3(BJ), 0.28 eV (33%) in rev-vdW-DF2, 0.48 eV (56%) in RPBE. Of 5 differences over 0.3 eV between those cases, r²SCAN+rVV10 had the right sign in 3, and was off by 0.45 eV (55%) on average. One reference was measured in supercritical CO₂, and one is our slope through two measured rates. No barrier of a metal precursor, or on a nitride, was checked. As a rough test of energies, one molecule's ligand exchanges in r²SCAN+rVV10 released this share of a whole cycle's measured heat, which includes the film's condensation: 72% for Al₂O₃. These checks, and any counts of repeated searches, are from calculations in our DFT code, another code. On our DFT code's structures for 81 cases, VASP's barriers and energies differed from that code's by a mean 0.016 eV in r²SCAN+rVV10 (1.4% of their mean size), by 0.009 eV or less in HSE06-D3(BJ) and RPBE (under 1%), and by 0.031 eV in rev-vdW-DF2 (3%). In the 38 quickest of 64 cases that were repeated whole, r²SCAN+rVV10's values differed by a median 0.013 eV (1%). But three of those searches ended with another path or site, and had values up to fourfold, or 1.5 eV, apart. RPBE has no dispersion term, so can put a state that dispersion binds, as it does a large adsorbed molecule, far too high. The methods' agreement is therefore also counted without it."], "members": [{"member": "Br", "r²SCAN+rVV10": 1.0, "HSE06-D3(BJ)": 1.04, "rev-vdW-DF2": 0.94, "RPBE": 1.03}, {"member": "F", "r²SCAN+rVV10": 0.38, "HSE06-D3(BJ)": 0.38, "rev-vdW-DF2": 0.35, "RPBE": 0.39}, {"member": "I", "note": "Its own record lists a doubt.", "r²SCAN+rVV10": 1.48, "HSE06-D3(BJ)": 1.71, "rev-vdW-DF2": 1.41, "RPBE": 1.15}, {"member": "OEt (monomer)", "r²SCAN+rVV10": 0.42, "HSE06-D3(BJ)": 0.48, "rev-vdW-DF2": 0.36, "RPBE": 0.79}, {"member": "OMe (monomer)", "note": "Its own record lists a doubt.", "r²SCAN+rVV10": 0.58, "HSE06-D3(BJ)": 0.68, "rev-vdW-DF2": 0.61, "RPBE": 1.13}], "agreement": {"margin": 0.03, "all methods but RPBE": {"on_each_member's_sign": {"agree": 5, "disagree": 0}, "on_each_pair's_order": {"agree": 9, "disagree": 0, "too_close_to_tell": 1}}, "all methods": {"on_each_member's_sign": {"agree": 5, "disagree": 0}, "on_each_pair's_order": {"agree": 7, "disagree": 1, "too_close_to_tell": 2}}, "HSE06-D3(BJ) against r²SCAN+rVV10": {"on_each_member's_sign": {"agree": 5, "disagree": 0}, "on_each_pair's_order": {"agree": 10, "disagree": 0}, "mean_difference": 0.086, "mean_absolute_difference_as_percent_of_the_mean_size": 11.1, "mean_absolute_difference_in_changes_between_members_as_percent_of_their_mean_size": 18.7}, "rev-vdW-DF2 against r²SCAN+rVV10": {"on_each_member's_sign": {"agree": 5, "disagree": 0}, "on_each_pair's_order": {"agree": 9, "disagree": 0, "too_close_to_tell": 1}, "mean_difference": -0.038, "mean_absolute_difference_as_percent_of_the_mean_size": 6.5, "mean_absolute_difference_in_changes_between_members_as_percent_of_their_mean_size": 8.3}, "RPBE against r²SCAN+rVV10": {"on_each_member's_sign": {"agree": 5, "disagree": 0}, "on_each_pair's_order": {"agree": 8, "disagree": 1, "too_close_to_tell": 1}, "mean_difference": 0.126, "mean_absolute_difference_as_percent_of_the_mean_size": 33.4, "mean_absolute_difference_in_changes_between_members_as_percent_of_their_mean_size": 76.3}}}, {"quantity": "the largest rise on the whole way from the reactants to the products, any desorption included, in eV", "methods_and_checks": ["Plane-wave PAW DFT on slabs in VASP 6.6.1, with no zero-point terms. A learned potential proposed the structures, r²SCAN+rVV10 converged them, and any other method is a single point on those. This sort of step missed our check against measurements. Against 4 measured apparent activation energies, of silanes with silica's OH and of water with Al–CH₃, with zero-point terms added, r²SCAN+rVV10 was off by 0.27 eV on average (31% of their mean size), and too low in 2. On the same structures the error was 0.26 eV (30%) in HSE06-D3(BJ), 0.28 eV (33%) in rev-vdW-DF2, 0.48 eV (56%) in RPBE. Of 5 differences over 0.3 eV between those cases, r²SCAN+rVV10 had the right sign in 3, and was off by 0.45 eV (55%) on average. One reference was measured in supercritical CO₂, and one is our slope through two measured rates. No barrier of a metal precursor, or on a nitride, was checked. As a rough test of energies, one molecule's ligand exchanges in r²SCAN+rVV10 released this share of a whole cycle's measured heat, which includes the film's condensation: 72% for Al₂O₃. These checks, and any counts of repeated searches, are from calculations in our DFT code, another code. On our DFT code's structures for 81 cases, VASP's barriers and energies differed from that code's by a mean 0.016 eV in r²SCAN+rVV10 (1.4% of their mean size), by 0.009 eV or less in HSE06-D3(BJ) and RPBE (under 1%), and by 0.031 eV in rev-vdW-DF2 (3%). In the 38 quickest of 64 cases that were repeated whole, r²SCAN+rVV10's values differed by a median 0.013 eV (1%). But three of those searches ended with another path or site, and had values up to fourfold, or 1.5 eV, apart. RPBE has no dispersion term, so can put a state that dispersion binds, as it does a large adsorbed molecule, far too high. The methods' agreement is therefore also counted without it."], "members": [{"member": "Br", "r²SCAN+rVV10": 1.0, "HSE06-D3(BJ)": 1.04, "rev-vdW-DF2": 0.94, "RPBE": 1.29}, {"member": "F", "r²SCAN+rVV10": 0.84, "HSE06-D3(BJ)": 0.77, "rev-vdW-DF2": 0.79, "RPBE": 0.7}, {"member": "I", "note": "Its own record lists a doubt.", "r²SCAN+rVV10": 1.48, "HSE06-D3(BJ)": 1.71, "rev-vdW-DF2": 1.41, "RPBE": 1.48}, {"member": "OEt (monomer)", "r²SCAN+rVV10": 0.94, "HSE06-D3(BJ)": 0.79, "rev-vdW-DF2": 0.83, "RPBE": 1.27}, {"member": "OMe (monomer)", "note": "Its own record lists a doubt.", "r²SCAN+rVV10": 0.82, "HSE06-D3(BJ)": 0.76, "rev-vdW-DF2": 0.75, "RPBE": 1.52}], "agreement": {"margin": 0.03, "all methods but RPBE": {"on_each_member's_sign": {"agree": 5, "disagree": 0}, "on_each_pair's_order": {"agree": 7, "disagree": 0, "too_close_to_tell": 3}}, "all methods": {"on_each_member's_sign": {"agree": 5, "disagree": 0}, "on_each_pair's_order": {"agree": 4, "disagree": 4, "too_close_to_tell": 2}}, "HSE06-D3(BJ) against r²SCAN+rVV10": {"on_each_member's_sign": {"agree": 5, "disagree": 0}, "on_each_pair's_order": {"agree": 7, "disagree": 0, "too_close_to_tell": 3}, "mean_difference": -0.002, "mean_absolute_difference_as_percent_of_the_mean_size": 10.8, "mean_absolute_difference_in_changes_between_members_as_percent_of_their_mean_size": 58.8}, "rev-vdW-DF2 against r²SCAN+rVV10": {"on_each_member's_sign": {"agree": 5, "disagree": 0}, "on_each_pair's_order": {"agree": 9, "disagree": 0, "too_close_to_tell": 1}, "mean_difference": -0.072, "mean_absolute_difference_as_percent_of_the_mean_size": 7.1, "mean_absolute_difference_in_changes_between_members_as_percent_of_their_mean_size": 8.8}, "RPBE against r²SCAN+rVV10": {"on_each_member's_sign": {"agree": 5, "disagree": 0}, "on_each_pair's_order": {"agree": 5, "disagree": 3, "too_close_to_tell": 2}, "mean_difference": 0.236, "mean_absolute_difference_as_percent_of_the_mean_size": 28.7, "mean_absolute_difference_in_changes_between_members_as_percent_of_their_mean_size": 135.8}}}, {"quantity": "the saddle's energy from the gas, in eV", "methods_and_checks": ["Plane-wave PAW DFT on slabs in VASP 6.6.1, with no zero-point terms. A learned potential proposed the structures, r²SCAN+rVV10 converged them, and any other method is a single point on those. This sort of step missed our check against measurements. Against 4 measured apparent activation energies, of silanes with silica's OH and of water with Al–CH₃, with zero-point terms added, r²SCAN+rVV10 was off by 0.27 eV on average (31% of their mean size), and too low in 2. On the same structures the error was 0.26 eV (30%) in HSE06-D3(BJ), 0.28 eV (33%) in rev-vdW-DF2, 0.48 eV (56%) in RPBE. Of 5 differences over 0.3 eV between those cases, r²SCAN+rVV10 had the right sign in 3, and was off by 0.45 eV (55%) on average. One reference was measured in supercritical CO₂, and one is our slope through two measured rates. No barrier of a metal precursor, or on a nitride, was checked. As a rough test of energies, one molecule's ligand exchanges in r²SCAN+rVV10 released this share of a whole cycle's measured heat, which includes the film's condensation: 72% for Al₂O₃. These checks, and any counts of repeated searches, are from calculations in our DFT code, another code. On our DFT code's structures for 81 cases, VASP's barriers and energies differed from that code's by a mean 0.016 eV in r²SCAN+rVV10 (1.4% of their mean size), by 0.009 eV or less in HSE06-D3(BJ) and RPBE (under 1%), and by 0.031 eV in rev-vdW-DF2 (3%). In the 38 quickest of 64 cases that were repeated whole, r²SCAN+rVV10's values differed by a median 0.013 eV (1%). But three of those searches ended with another path or site, and had values up to fourfold, or 1.5 eV, apart. RPBE has no dispersion term, so can put a state that dispersion binds, as it does a large adsorbed molecule, far too high. The methods' agreement is therefore also counted without it."], "members": [{"member": "Br", "r²SCAN+rVV10": -0.28, "HSE06-D3(BJ)": -0.58, "rev-vdW-DF2": -0.21, "RPBE": 1.29}, {"member": "F", "r²SCAN+rVV10": -0.89, "HSE06-D3(BJ)": -0.82, "rev-vdW-DF2": -0.59, "RPBE": 0.7}, {"member": "I", "note": "Its own record lists a doubt.", "r²SCAN+rVV10": -0.14, "HSE06-D3(BJ)": -0.59, "rev-vdW-DF2": -0.14, "RPBE": 1.48}, {"member": "OEt (monomer)", "r²SCAN+rVV10": -1.23, "HSE06-D3(BJ)": -1.24, "rev-vdW-DF2": -1.09, "RPBE": 1.27}, {"member": "OMe (monomer)", "note": "Its own record lists a doubt.", "r²SCAN+rVV10": -0.84, "HSE06-D3(BJ)": -0.77, "rev-vdW-DF2": -0.61, "RPBE": 1.52}], "agreement": {"margin": 0.03, "all methods but RPBE": {"on_each_member's_sign": {"agree": 5, "disagree": 0}, "on_each_pair's_order": {"agree": 8, "disagree": 0, "too_close_to_tell": 2}}, "all methods": {"on_each_member's_sign": {"agree": 0, "disagree": 5}, "on_each_pair's_order": {"agree": 4, "disagree": 3, "too_close_to_tell": 3}}, "HSE06-D3(BJ) against r²SCAN+rVV10": {"on_each_member's_sign": {"agree": 5, "disagree": 0}, "on_each_pair's_order": {"agree": 9, "disagree": 0, "too_close_to_tell": 1}, "mean_difference": -0.124, "mean_absolute_difference_as_percent_of_the_mean_size": 26.6, "mean_absolute_difference_in_changes_between_members_as_percent_of_their_mean_size": 50.5}, "rev-vdW-DF2 against r²SCAN+rVV10": {"on_each_member's_sign": {"agree": 5, "disagree": 0}, "on_each_pair's_order": {"agree": 9, "disagree": 0, "too_close_to_tell": 1}, "mean_difference": 0.148, "mean_absolute_difference_as_percent_of_the_mean_size": 21.9, "mean_absolute_difference_in_changes_between_members_as_percent_of_their_mean_size": 27.2}, "RPBE against r²SCAN+rVV10": {"on_each_member's_sign": {"agree": 0, "disagree": 5}, "on_each_pair's_order": {"agree": 6, "disagree": 3, "too_close_to_tell": 1}, "mean_difference": 1.93, "mean_absolute_difference_as_percent_of_the_mean_size": 285.2, "mean_absolute_difference_in_changes_between_members_as_percent_of_their_mean_size": 94.3}}}, {"quantity": "the adsorption energy, in eV", "methods_and_checks": ["Plane-wave PAW DFT on slabs in VASP 6.6.1, with no zero-point terms. A learned potential proposed the structures, r²SCAN+rVV10 converged them, and any other method is a single point on those. This sort of step missed our check against measurements. Against 4 measured apparent activation energies, of silanes with silica's OH and of water with Al–CH₃, with zero-point terms added, r²SCAN+rVV10 was off by 0.27 eV on average (31% of their mean size), and too low in 2. On the same structures the error was 0.26 eV (30%) in HSE06-D3(BJ), 0.28 eV (33%) in rev-vdW-DF2, 0.48 eV (56%) in RPBE. Of 5 differences over 0.3 eV between those cases, r²SCAN+rVV10 had the right sign in 3, and was off by 0.45 eV (55%) on average. One reference was measured in supercritical CO₂, and one is our slope through two measured rates. No barrier of a metal precursor, or on a nitride, was checked. As a rough test of energies, one molecule's ligand exchanges in r²SCAN+rVV10 released this share of a whole cycle's measured heat, which includes the film's condensation: 72% for Al₂O₃. These checks, and any counts of repeated searches, are from calculations in our DFT code, another code. On our DFT code's structures for 81 cases, VASP's barriers and energies differed from that code's by a mean 0.016 eV in r²SCAN+rVV10 (1.4% of their mean size), by 0.009 eV or less in HSE06-D3(BJ) and RPBE (under 1%), and by 0.031 eV in rev-vdW-DF2 (3%). In the 38 quickest of 64 cases that were repeated whole, r²SCAN+rVV10's values differed by a median 0.013 eV (1%). But three of those searches ended with another path or site, and had values up to fourfold, or 1.5 eV, apart. RPBE has no dispersion term, so can put a state that dispersion binds, as it does a large adsorbed molecule, far too high. The methods' agreement is therefore also counted without it."], "members": [{"member": "Br", "r²SCAN+rVV10": -1.52, "HSE06-D3(BJ)": -1.94, "rev-vdW-DF2": -1.39, "RPBE": 0.5}, {"member": "F", "r²SCAN+rVV10": -1.26, "HSE06-D3(BJ)": -1.2, "rev-vdW-DF2": -0.94, "RPBE": 0.31}, {"member": "I", "note": "Its own record lists a doubt.", "r²SCAN+rVV10": -1.62, "HSE06-D3(BJ)": -2.3, "rev-vdW-DF2": -1.55, "RPBE": 0.51}, {"member": "OEt (monomer)", "r²SCAN+rVV10": -1.65, "HSE06-D3(BJ)": -1.72, "rev-vdW-DF2": -1.45, "RPBE": 0.48}, {"member": "OMe (monomer)", "note": "Its own record lists a doubt.", "r²SCAN+rVV10": -1.43, "HSE06-D3(BJ)": -1.44, "rev-vdW-DF2": -1.22, "RPBE": 0.39}], "agreement": {"margin": 0.03, "all methods but RPBE": {"on_each_member's_sign": {"agree": 5, "disagree": 0}, "on_each_pair's_order": {"agree": 8, "disagree": 1, "too_close_to_tell": 1}}, "all methods": {"on_each_member's_sign": {"agree": 0, "disagree": 5}, "on_each_pair's_order": {"agree": 0, "disagree": 8, "too_close_to_tell": 2}}, "HSE06-D3(BJ) against r²SCAN+rVV10": {"on_each_member's_sign": {"agree": 5, "disagree": 0}, "on_each_pair's_order": {"agree": 8, "disagree": 1, "too_close_to_tell": 1}, "mean_difference": -0.224, "mean_absolute_difference_as_percent_of_the_mean_size": 16.6, "mean_absolute_difference_in_changes_between_members_as_percent_of_their_mean_size": 194.8}, "rev-vdW-DF2 against r²SCAN+rVV10": {"on_each_member's_sign": {"agree": 5, "disagree": 0}, "on_each_pair's_order": {"agree": 9, "disagree": 0, "too_close_to_tell": 1}, "mean_difference": 0.186, "mean_absolute_difference_as_percent_of_the_mean_size": 12.4, "mean_absolute_difference_in_changes_between_members_as_percent_of_their_mean_size": 59.8}, "RPBE against r²SCAN+rVV10": {"on_each_member's_sign": {"agree": 0, "disagree": 5}, "on_each_pair's_order": {"agree": 0, "disagree": 7, "too_close_to_tell": 3}, "mean_difference": 1.93, "mean_absolute_difference_as_percent_of_the_mean_size": 129.3, "mean_absolute_difference_in_changes_between_members_as_percent_of_their_mean_size": 147.4}}}, {"quantity": "the reaction energy, in eV", "methods_and_checks": ["Plane-wave PAW DFT on slabs in VASP 6.6.1, with no zero-point terms. A learned potential proposed the structures, r²SCAN+rVV10 converged them, and any other method is a single point on those. This sort of step missed our check against measurements. Against 4 measured apparent activation energies, of silanes with silica's OH and of water with Al–CH₃, with zero-point terms added, r²SCAN+rVV10 was off by 0.27 eV on average (31% of their mean size), and too low in 2. On the same structures the error was 0.26 eV (30%) in HSE06-D3(BJ), 0.28 eV (33%) in rev-vdW-DF2, 0.48 eV (56%) in RPBE. Of 5 differences over 0.3 eV between those cases, r²SCAN+rVV10 had the right sign in 3, and was off by 0.45 eV (55%) on average. One reference was measured in supercritical CO₂, and one is our slope through two measured rates. No barrier of a metal precursor, or on a nitride, was checked. As a rough test of energies, one molecule's ligand exchanges in r²SCAN+rVV10 released this share of a whole cycle's measured heat, which includes the film's condensation: 72% for Al₂O₃. These checks, and any counts of repeated searches, are from calculations in our DFT code, another code. On our DFT code's structures for 81 cases, VASP's barriers and energies differed from that code's by a mean 0.016 eV in r²SCAN+rVV10 (1.4% of their mean size), by 0.009 eV or less in HSE06-D3(BJ) and RPBE (under 1%), and by 0.031 eV in rev-vdW-DF2 (3%). In the 38 quickest of 64 cases that were repeated whole, r²SCAN+rVV10's values differed by a median 0.013 eV (1%). But three of those searches ended with another path or site, and had values up to fourfold, or 1.5 eV, apart. RPBE has no dispersion term, so can put a state that dispersion binds, as it does a large adsorbed molecule, far too high. The methods' agreement is therefore also counted without it."], "members": [{"member": "Br", "r²SCAN+rVV10": -1.34, "HSE06-D3(BJ)": -1.72, "rev-vdW-DF2": -1.2, "RPBE": -0.06}, {"member": "F", "r²SCAN+rVV10": -0.92, "HSE06-D3(BJ)": -1.08, "rev-vdW-DF2": -0.74, "RPBE": 0.07}, {"member": "I", "note": "Its own record lists a doubt.", "r²SCAN+rVV10": -1.47, "HSE06-D3(BJ)": -1.98, "rev-vdW-DF2": -1.34, "RPBE": -0.05}, {"member": "OEt (monomer)", "r²SCAN+rVV10": -1.25, "HSE06-D3(BJ)": -1.42, "rev-vdW-DF2": -1.06, "RPBE": 0.39}, {"member": "OMe (monomer)", "note": "Its own record lists a doubt.", "r²SCAN+rVV10": -1.17, "HSE06-D3(BJ)": -1.29, "rev-vdW-DF2": -0.98, "RPBE": 0.27}], "agreement": {"margin": 0.03, "all methods but RPBE": {"on_each_member's_sign": {"agree": 5, "disagree": 0}, "on_each_pair's_order": {"agree": 10, "disagree": 0}}, "all methods": {"on_each_member's_sign": {"agree": 2, "disagree": 3}, "on_each_pair's_order": {"agree": 6, "disagree": 3, "too_close_to_tell": 1}}, "HSE06-D3(BJ) against r²SCAN+rVV10": {"on_each_member's_sign": {"agree": 5, "disagree": 0}, "on_each_pair's_order": {"agree": 10, "disagree": 0}, "mean_difference": -0.268, "mean_absolute_difference_as_percent_of_the_mean_size": 21.8, "mean_absolute_difference_in_changes_between_members_as_percent_of_their_mean_size": 78.7}, "rev-vdW-DF2 against r²SCAN+rVV10": {"on_each_member's_sign": {"agree": 5, "disagree": 0}, "on_each_pair's_order": {"agree": 10, "disagree": 0}, "mean_difference": 0.166, "mean_absolute_difference_as_percent_of_the_mean_size": 13.5, "mean_absolute_difference_in_changes_between_members_as_percent_of_their_mean_size": 13.4}, "RPBE against r²SCAN+rVV10": {"on_each_member's_sign": {"agree": 2, "disagree": 3}, "on_each_pair's_order": {"agree": 6, "disagree": 3, "too_close_to_tell": 1}, "mean_difference": 1.35, "mean_absolute_difference_as_percent_of_the_mean_size": 110.1, "mean_absolute_difference_in_changes_between_members_as_percent_of_their_mean_size": 115.0}}}]}